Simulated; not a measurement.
{"formula": "VTcSe4", "space_group": "Cm", "property": "electric field gradients and quadrupole couplings", "method": {"name": "r²SCAN+rVV10", "program": "dft", "known_error": "In our tests on 74 crystals, 83 quadrupole couplings of various elements lay typically 10% from the measured ones, and within 25% four times in five, though small ones can be far off."}, "notes": ["The gradients are for atoms at rest. Vzz is the tensor's principal value of largest size. A coupling is the size of eQVzz/h, for the isotope's tabulated quadrupole moment Q (Stone, IAEA, INDC(NDS)-0833, 2021). A site's number counts its element's sites in the structure's order."], "caution": "Some of these results are doubtful; see the notes after them.", "values": {"sites": {"V": {"Vzz_1e21_V_per_m2": -4.44, "asymmetry": 0.59, "Vzz_axis": "towards a neighbouring Se", "isotope": "51V", "quadrupole_coupling_size_MHz": 5.59, "highest_NQR_line_MHz": 1.15}, "Tc": {"Vzz_1e21_V_per_m2": -11.3, "asymmetry": 0.85, "isotope": "99Tc", "quadrupole_coupling_size_MHz": 35.1, "highest_NQR_line_MHz": 5.49}, "Se1": {"Vzz_1e21_V_per_m2": -21.7, "asymmetry": 0.8}, "Se2": {"Vzz_1e21_V_per_m2": -13.4, "asymmetry": 0.48}, "Se3": {"Vzz_1e21_V_per_m2": -10.9, "asymmetry": 0.43}, "Se4": {"Vzz_1e21_V_per_m2": -16.9, "asymmetry": 0.62}}}, "structure": {"cell": {"a": 13.218, "b": 3.236, "c": 5.822, "beta": 102.26}, "sites": [["V", "2a", 0, 0, 0], ["Tc", "2a", 0.4888, 0, 0.6101], ["Se", "2a", 0.0997, 0, 0.4276], ["Se", "2a", 0.3902, 0, 0.1758], ["Se", "2a", 0.6328, 0, 0.9605], ["Se", "2a", 0.855, 0, 0.6632]], "relaxed_in": "r²SCAN+rVV10", "starting_structure": "a calculated one from the Alexandria database"}, "ground_state": {"method": "r²SCAN+rVV10", "program": "dft", "energy_above_hull_meV_per_atom": 57, "magnetic_order": "none"}, "notes_on_the_results": {"notes": ["By Löwdin's projections, V's d orbitals hold 3.89 electrons, and dxy + dx²−y² − (dxz + dyz)/2 − dz² is −0.31, with z along the axis of Vzz. These counts move charge from anions to cations, so they compare only between sites with like neighbours, and to about 0.03 electron. A positive imbalance makes Vzz more positive, but uneven p orbitals, which aren't counted, often outweigh it.", "At Tc, Se1, Se2, Se3 and Se4, a coarser mesh of k-points may change the gradient by up to a quarter, or by 0.04 × 10²¹ V/m² where it is small.", "Where the asymmetry is near 1, Vzz's sign and axis say little."]}, "run_times": {"this_property": ["r²SCAN+rVV10 single point with electric field gradients, 2 runs (6 atoms): 52 s (1,600 k-points) and 79 s (3,300 k-points) on 16 vCPUs (Intel Xeon).", "r²SCAN+rVV10 single point (6 atoms, 756 k-points): 25 s on 16 vCPUs (Intel Xeon).", "Together these used 42 vCPU-minutes."]}}